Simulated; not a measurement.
{"formula": "Mg8ZnN6", "space_group": "P6_3/mcm", "property": "relaxed structure and formation energy", "method": {"name": "r²SCAN", "program": "dft", "known_error": "On compounds other than oxides and halides in our tests, it missed measured formation enthalpies by 0.06 eV per atom and volumes by 1.6% on average. Its competing phases and elements may have used any of our builds. Put on one zero, their energies agreed within 0.13 meV per atom in nine of ten, but about one magnetic run in fifty ended in another state."}, "notes": ["A learned potential took the relaxation's first steps, and DFT finished it. No distortion of lower symmetry was looked for, except any that an order of spins or orbitals brings, so the crystal may be unstable against one.", "The hull is built from a list of measured and predicted phases of these elements, in the same method. Most of those were relaxed by a learned potential and then loosely by DFT, which in a few left the potential's cell as it was.", "A label such as Mg1 counts that element's sites, in the structure's order.", "The formation energy is relative to hcp Mg, hcp Zn and N₂ molecules.", "Our list of phases has no other structure of this formula, so none was compared.", "The gap in r²SCAN is typically 20 to 30% too narrow, by our tests."], "structure": {"cell": {"a": 5.941, "c": 12.168}, "sites": [["Mg", "4c", "1/3", "2/3", 0.25], ["Mg", "12k", 0.3288, 0, 0.0796], ["Zn", "2a", 0, 0, 0.25], ["N", "2b", 0, 0, 0], ["N", "4d", "1/3", "2/3", 0], ["N", "6g", 0.3304, 0, 0.25]], "relaxed_in": "r²SCAN", "before_relaxation": {"source": "a calculated one from the Alexandria database", "space_group": "P6_3/mcm", "cell": {"a": 5.996, "c": 12.307}, "sites": [["Mg", "4c", "1/3", "2/3", 0.25], ["Mg", "12k", 0.3289, 0, 0.0798], ["Zn", "2a", 0, 0, 0.25], ["N", "2b", 0, 0, 0], ["N", "4d", "1/3", "2/3", 0], ["N", "6g", 0.3309, 0, 0.25]]}}, "values": {"formation_energy_eV_per_atom": -0.788, "energy_above_hull_meV_per_atom": 51, "cohesive_energy_eV_per_atom": 3.71, "band_gap_eV": 1.53, "gap_is_direct": true, "least_direct_gap_eV": 1.53, "density_g_per_cm3": 3.07, "volume_Å3_per_atom": 12.4, "magnetic_order": "none", "dimensions_of_bonding": 3, "is_polar": false, "nearest_neighbours_Å": {"Zn–N": 1.96, "Mg–N": 1.99}, "neighbours": {"Mg1": "3 N at 1.99 Å [MgN₃ trigonal plane]", "Mg2": "4 N (1 at 2.07, 1 at 2.18 and 2 at 2.22 Å) [MgN₄ tetrahedron, angles 101 to 117°]", "Zn": "3 N at 1.96 Å [ZnN₃ trigonal plane]", "N1": "6 Mg at 2.18 Å", "N2": "6 Mg at 2.22 Å", "N3": "1 Zn at 1.96 Å and 4 Mg (2 at 1.99 and 2 at 2.07 Å)"}, "shortest_distances_of_other_pairs_Å": {"Mg–Mg": 2.75, "Mg–Zn": 2.85}, "lowest_mixture_of_other_formulas": [{"formula": "Mg3N2", "space_group": "Ia-3", "share_of_atoms": 0.667, "formation_energy_eV_per_atom": -0.922, "structure_is_from": "the Materials Project"}, {"formula": "Mg2ZnN2", "space_group": "I4/mmm", "share_of_atoms": 0.333, "formation_energy_eV_per_atom": -0.673, "structure_is_from": "our own calculations"}], "energy_above_that_mixture_meV_per_atom": 51}, "notes_on_the_results": {"notes": ["Through its 3 N, Mg1 shares corners with 9 Mg (Mg–N–Mg 90 to 119°) and 3 Zn. Through its 4 N, Mg2 shares edges with 3 Mg, and corners with 12 Mg (Mg–N–Mg 90 to 180°) and 1 Zn. Through its 3 N, Zn shares corners with 12 Mg.", "No moments survive from a start with parallel spins.", "The band gap is direct, at Γ."]}, "run_times": {"relaxation_and_ground_state": ["The learned potential PET-MAD, first guess at the structure, which DFT may not use (30 atoms): 15 s on 4 vCPUs (Intel Xeon).", "r²SCAN single point, 2 runs (30 atoms): 13 s (32 k-points, spin-polarised) and 19 s (147 k-points) on 4 vCPUs.", "r²SCAN relaxation (30 atoms, 32 k-points, 5 steps): 6 s on 16 vCPUs (AMD EPYC).", "r²SCAN single point with band energies (30 atoms, 32 k-points, bands at 39 k-points): 7 s on 16 vCPUs (AMD EPYC).", "r²SCAN single point with band energies (30 atoms, 32 k-points, bands at 3 k-points): 15 s on 4 vCPUs (AMD EPYC).", "Together these used 7.6 vCPU-minutes."]}}